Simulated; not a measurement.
{"formula": "FeSnF4", "space_group": "C2/c", "property": "relaxed structure and formation energy", "method": {"name": "r²SCAN+U (U = 2.5 eV on Fe)", "program": "dft", "known_error": "On oxides and halides with a U in our tests, it missed measured formation enthalpies by 0.03 eV per atom and volumes by 1% on average. Its competing phases and elements may have used any of our builds. Put on one zero, their energies agreed within 0.13 meV per atom in nine of ten, but about one magnetic run in fifty ended in another state."}, "notes": ["A learned potential took the relaxation's first steps, and DFT finished it. No distortion of lower symmetry was looked for, except any that an order of spins or orbitals brings, so the crystal may be unstable against one.", "The values with spin–orbit coupling rest on a further run, with no atom moved and the spins started along c. All the others leave it out.", "The hull is built from a list of measured and predicted phases of these elements, in the same method. Most of those were relaxed by a learned potential and then loosely by DFT, which in a few left the potential's cell as it was.", "The energies of the metals with a U, and of O₂, F₂ and Cl₂, each have a shift that is fitted to measured formation enthalpies.", "In our tests on fluorides of Cr and Co, the method favoured the metal's higher valence by about 0.2 eV per metal atom, which bears on the energy above the hull.", "A label such as F1 counts that element's sites, in the structure's order.", "The formation energy is relative to Fe's fitted energy, grey Sn and F₂'s fitted energy.", "Its gap is called direct or indirect in the zone of the magnetic cell, which is twice as large as the crystal's primitive cell and folds its bands.", "In our tests on five chlorides and bromides, the gap in r²SCAN with a U was up to 1.5 eV too narrow. We have tested no fluoride, whose gap may be several eV too narrow.", "r²SCAN+U can choose the wrong magnetic order, or give one to a crystal that really has none."], "caution": "Some of these results are doubtful; see the notes after them.", "values": {"formation_energy_eV_per_atom": -2.455, "energy_above_hull_meV_per_atom": 24, "band_gap_eV": 1.97, "gap_is_direct": true, "least_direct_gap_eV": 1.97, "density_g_per_cm3": 4.85, "volume_Å3_per_atom": 14.29, "magnetic_order": "antiferromagnetic", "kind_of_order_is_decided_in_this_method": true, "net_moment_μB_per_formula_unit": 0.0, "formation_energy_with_spin_orbit_eV_per_atom": -2.448, "band_gap_with_spin_orbit_eV": 1.95, "dimensions_of_bonding": 3, "is_polar": false, "nearest_neighbours_Å": {"Fe–F": 1.98, "Sn–F": 2.15}, "neighbours": {"Fe": "6 F (2 at 1.98, 2 at 2.09 and 2 at 2.19 Å) [FeF₆ octahedron, uneven bonds, angles 79 to 101°]", "Sn": "6 F (2 at 2.15, 2 at 2.40 and 2 at 2.61 Å)", "F1": "2 Sn at 2.15 and 2.40 Å and 1 Fe at 2.19 Å", "F2": "2 Fe at 1.98 and 2.09 Å (132° apart) and 1 Sn at 2.61 Å"}, "shortest_distances_of_other_pairs_Å": {"Sn–Sn": 3.68, "Fe–Fe": 3.72, "Fe–Sn": 3.76}, "lowest_mixture_of_other_formulas": [{"formula": "FeF2", "space_group": "P4_2/mnm", "share_of_atoms": 0.5, "formation_energy_eV_per_atom": -2.537, "structure_is_from": "the Materials Project"}, {"formula": "SnF2", "space_group": "Pbcn", "share_of_atoms": 0.5, "formation_energy_eV_per_atom": -2.42, "structure_is_from": "our own calculations"}], "energy_above_that_mixture_meV_per_atom": 24}, "structure": {"cell": {"a": 12.819, "b": 4.864, "c": 5.625, "beta": 102.21}, "sites": [["Fe", "4c", 0.25, 0.25, 0], ["Sn", "4e", 0, 0.2439, 0.25], ["F", "8f", 0.0895, 0.4271, 0.9516], ["F", "8f", 0.1924, 0.0549, 0.2774]], "relaxed_in": "r²SCAN+U (U = 2.5 eV on Fe)", "before_relaxation": {"source": "a calculated one from the Alexandria database", "space_group": "Cc", "cell": {"a": 13.821, "b": 5.001, "c": 5.692, "beta": 113.43}, "sites": [["Fe", "4a", 0, 0.2479, 0], ["Sn", "4a", 0.2501, 0.2461, 0.5792], ["F", "4a", 0.068, 0.0076, 0.3121], ["F", "4a", 0.1537, 0.443, 0.1819], ["F", "4a", 0.3513, 0.4643, 0.4098], ["F", "4a", 0.4345, 0.01, 0.7097]]}}, "notes_on_the_results": {"notes": ["The crystal's relaxation moved far from the starting structure.", "The crystal's relaxation began in space group Cc with 12 atoms in the primitive cell, and ended within 0.03 Å of the higher symmetry of space group C2/c.", "Through its 6 F, Fe shares edges with 2 Sn, and corners with 4 Fe (Fe–F–Fe 132°) and 4 Sn. Through its 6 F, Sn shares edges with 2 Fe and 2 Sn, and corners with 4 Fe.", "Another structure of this formula, one from Alexandria in space group P-1, lies 5 meV per atom below the crystal. That structure has a formation energy of −2.460 eV per atom and 14.0 Å³ per atom, and is listed with 12 atoms in its primitive cell. On its own mesh of k-points, that structure's gap is 2.6 eV in r²SCAN+U (a full calculation may find another magnetic order, and a gap that differs by about 1 eV).", "The SnF₂ in the mixture lies 4 meV per atom below a measured form, which is in space group C2/c (COD 1523455).", "Occupations of the d shells' natural orbitals, out of 1 for each spin, with U = 2.5 eV on Fe: Fe, majority 1.00 × 3, 0.99 × 2 and minority 0.99, 0.10, 0.05, 0.03 × 2.", "The electrons with a U may settle in several states, and this is the lowest that a search found in this cell."]}, "run_times": {"relaxation_and_ground_state": ["The learned potential PET-OMat, first guess at the structure, which DFT may not use (12 atoms): 8 s on 4 vCPUs (AMD EPYC).", "r²SCAN+U single point, 13 runs: from 9 s (12 atoms, 50 k-points, light settings) to 44 s (12 atoms, 48 k-points, spin-polarised) on 4 vCPUs (AMD EPYC), summing to 5.3 min.", "r²SCAN+U single point, 14 runs (spin-polarised): from 9 s (24 atoms, 32 k-points, light settings) to 55 s (12 atoms, 240 k-points) on 16 vCPUs, summing to 4.7 min.", "r²SCAN+U search for the lowest filling of the orbitals, 2 runs (spin-polarised, light settings): 30 s (24 atoms, 9 k-points) and 1.9 min (12 atoms, 16 k-points) on 4 vCPUs (AMD EPYC).", "r²SCAN+U relaxation, 3 runs (spin-polarised): from 16 s (12 atoms, 50 k-points, 5 steps) to 39 s (12 atoms, 48 k-points, 15 steps) on 16 vCPUs (AMD EPYC), summing to 90 s.", "r²SCAN+U single point with band energies, 3 runs (24 atoms, spin-polarised): from 12 s (24 k-points, bands at 11 k-points) to 35 s (120 k-points, bands at 88 k-points) on 16 vCPUs (AMD EPYC), summing to 71 s.", "r²SCAN+U+SOC single point with band energies (24 atoms, 24 k-points, bands at 11 k-points): 37 s on 16 vCPUs (AMD EPYC).", "Together these used 2.6 vCPU-hours."]}}